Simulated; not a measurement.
{"formula": "Au2Al", "space_group": "Pnma", "property": "vacancy", "of": {"defect": "Au vacancy", "site": ["Au", "4c", 0.085, 0.25, 0.1154], "charge": 0}, "method": {"name": "r²SCAN supercell, relaxed in a fixed cell", "program": "dft", "known_error": "In 25 pure metals the vacancy's energy was 0.3 eV from the measured one on average and up to 1.1 eV off; no alloy or metallic compound was checked, and of magnetic compounds only two oxides, whose O vacancies were 0.3 and 0.9 eV too high."}, "notes": ["It is in a supercell of 48 atoms that repeats every 9.4 Å.", "Its cell was run without spin, so no moment was looked for.", "In the compound the chemical potential of Au is at most its element's, and wherever it is lower, the vacancy costs less by as much.", "An element's sites are numbered in the order in which the structure lists them.", "The values leave out spin–orbit coupling."], "structure": {"cell": {"a": 6.791, "b": 3.256, "c": 8.944}, "sites": [["Au", "4c", 0.085, 0.25, 0.1154], ["Au", "4c", 0.149, 0.25, 0.4235], ["Al", "4c", 0.1335, 0.25, 0.7225]], "relaxed_in": "r²SCAN", "starting_structure": "a calculated one from the Materials Project"}, "values": {"formation_energy_with_its_atom_put_in_its_element_eV": 0.45, "the_same_with_no_atom_moved_eV": 0.92, "element_as": "fcc Au (space group Fm-3m)", "change_of_net_moment_muB": null}, "ground_state": {"method": "r²SCAN", "program": "dft", "energy_above_hull_meV_per_atom": 0, "magnetic_order": "none"}, "notes_on_the_results": {"notes": ["Of the sites that DFT relaxed, the cheapest is Au1.", "Relaxing moves the nearest atoms: 4 Al by 0.09 Å inwards on average; 6 Au by 0.06 to 0.32 Å inwards.", "A learned potential (PET-OMat) gave DFT its first guesses, and found no other low minimum by pushing the atoms around this vacancy. From the undistorted crystal, DFT reached the same energy. Also relaxed: Au2 from its first guess, 0.28 eV higher (its largest move is Au's 0.14 Å); Au2 from a pushed guess, 0.35 eV higher (its largest move is Al's 2.45 Å and its tightest new contact is Al–Au at 2.70 Å)."]}, "run_times": {"this_property": ["The learned potential PET-OMat, relaxations of a supercell with a vacancy (47 atoms, 2 defect positions): 33 s on 16 vCPUs (AMD EPYC).", "r²SCAN relaxation in a fixed cell, 5 runs (3×3×3 k-mesh): from 1.8 min (47 atoms, 4 steps) to 6.1 min (47 atoms, 6 steps) on 16 vCPUs, summing to 16 min.", "r²SCAN single point, 4 runs: from 10 s (12 atoms, 864 k-points) to 3.4 min (47 atoms, 6×6×6 k-mesh) on 16 vCPUs, summing to 5.0 min.", "r²SCAN single point (12 atoms, 108 k-points): 12 s on 4 vCPUs (Intel Xeon).", "Together these used 5.8 vCPU-hours.", "Its runs, timed or not, include those on the perfect crystal, but not any shared ones behind its element's energy."]}}